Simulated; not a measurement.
{"formula": "V2Ni9Ge", "space_group": "P4/mmm", "property": "Bader charges", "method": {"name": "r²SCAN, with Bader's analysis of the density", "program": "our DFT code", "known_error": "In our tests on over 100 crystals, our DFT code's and VASP's mean charges of an element differed by 0.01 e in the median, and by about 0.3 e at most, in perchlorates, where our DFT code's match a calculation with all the electrons."}, "notes": ["Sites are numbered by element in the order of the structure's list, and are given only where an element's atoms differ by 0.05 e or more.", "A Bader charge is not an oxidation state: in a salt it's usually smaller, and in an alloy it also counts how the atoms share the space.", "Our own script averages the atoms' charges, and gives any maximum of the density on a bond between two like atoms of a non-metal or metalloid to those atoms.", "Electrons between the atoms, as in an electride, count as an atom's unless the density has a maximum there.", "The remaining notes are on the crystal's structure and ground state.", "r²SCAN can give a metal moments that are too large, or that the real one lacks, and can choose the wrong order."], "caution": "The crystal's structure or ground state is in some doubt; see the notes after the results.", "structure": {"cell": {"a": 3.524, "c": 10.594}, "sites": [["V", "2g", 0, 0, 0.3321], ["Ni", "1c", 0.5, 0.5, 0], ["Ni", "2e", 0, 0.5, 0.5], ["Ni", "2h", 0.5, 0.5, 0.3344], ["Ni", "4i", 0, 0.5, 0.17], ["Ge", "1a", 0, 0, 0]], "relaxed_in": "r²SCAN", "starting_structure": "a calculated one from the Alexandria database"}, "values": {"mean_charges_e": {"V": 1.15, "Ni": -0.27, "Ge": 0.14}, "charges_of_unlike_sites_e": {"Ni1": -0.09, "Ni2": -0.38, "Ni3": -0.36, "Ni4": -0.22}, "mean_basin_volumes_Å3": {"V": 9.1, "Ni": 11.2, "Ge": 12.7}}, "ground_state": {"method": "r²SCAN", "program": "our DFT code", "energy_above_hull_meV_per_atom": 30, "magnetic_order": "antiferromagnetic", "kind_of_order_is_decided_in_this_method": false}, "notes_on_the_results": {"notes": ["The remaining notes are on the crystal's structure and ground state.", "The magnetic order is undecided, since the lowest states are too close to rank with confidence."]}, "run_times": {"this_property": ["Our DFT code, r²SCAN single point with Bader charges (24 atoms, 400 k-points, spin-polarised): 62 s on 16 vCPUs (AMD EPYC)."]}}